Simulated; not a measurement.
{"formula": "Ba5La3Ga4O16", "space_group": "P1", "property": "magnetic ground state among collinear orders", "method": {"name": "r²SCAN", "program": "dft", "known_error": "On oxides and halides that come out as metals without a U in our tests, it told rightly whether a magnet has a net moment or is an antiferromagnet in 25 of 44, and gave moments to 32 of 38 that have no magnetic order. Its competing phases and elements may have used any of our builds. Put on one zero, their energies agreed within 0.13 meV per atom in nine of ten, but about one magnetic run in fifty ended in another state."}, "notes": ["The moments are spins alone, and a site's is that within a sphere whose radius is about 0.4 of its atom's shortest bond.", "A label such as O1 counts that element's sites, in the structure's order.", "Without a U, r²SCAN can turn an insulating oxide or halide with moments into a metal.", "r²SCAN can give a metal moments that are too large, or that the real one lacks, and can choose the wrong order."], "caution": "Some of these results are doubtful; see the notes after them.", "values": {"magnetic_order": "ferromagnetic", "kind_of_order_is_decided_in_this_method": false, "net_moment_μB_per_formula_unit": 0.98, "magnetisation_T": 0.026, "site_moments_μB": {"O1": 0.04, "O3": 0.03, "O5": 0.05, "O6": 0.1, "O8": 0.04, "O9": 0.08, "O10": 0.09, "O11": 0.05, "O12": 0.04, "O14": 0.14, "O15": 0.1, "O16": 0.04}, "spin_polarisation_at_fermi_level_percent": -83, "list_of_orders": [{"order": "parallel spins", "energy_meV_per_magnetic_atom": 0}, {"order": "no moments", "energy_meV_per_magnetic_atom": 5.8}]}, "structure": {"cell": {"a": 5.948, "b": 7.382, "c": 10.101, "alpha": 89.68, "beta": 89.59, "gamma": 89.6}, "sites": [["Ba", "1a", 0, 0, 0], ["Ba", "1a", 0.007, 0.1579, 0.3802], ["Ba", "1a", 0.4775, 0.8269, 0.4903], ["Ba", "1a", 0.5029, 0.3317, 0.1563], ["Ba", "1a", 0.9758, 0.5003, 0.6527], ["La", "1a", 0.4692, 0.6647, 0.8718], ["La", "1a", 0.5058, 0.1669, 0.7784], ["La", "1a", 0.9761, 0.6561, 0.272], ["Ga", "1a", 0.0011, 0.4505, 0.9864], ["Ga", "1a", 0.4775, 0.3929, 0.4939], ["Ga", "1a", 0.5031, 0.8721, 0.1542], ["Ga", "1a", 0.9745, 0.942, 0.6688], ["O", "1a", 0.1264, 0.6704, 0.0291], ["O", "1a", 0.2342, 0.3604, 0.8805], ["O", "1a", 0.2496, 0.9009, 0.2547], ["O", "1a", 0.2405, 0.9055, 0.7572], ["O", "1a", 0.2494, 0.4861, 0.3894], ["O", "1a", 0.394, 0.1622, 0.5385], ["O", "1a", 0.4845, 0.518, 0.6529], ["O", "1a", 0.4862, 0.0189, 1.0045], ["O", "1a", 0.6261, 0.6533, 0.1018], ["O", "1a", 0.7393, 0.9441, 0.259], ["O", "1a", 0.7415, 0.4025, 0.8942], ["O", "1a", 0.7303, 0.4528, 0.399], ["O", "1a", 0.7481, 0.8549, 0.7786], ["O", "1a", 0.8634, 0.172, 0.6406], ["O", "1a", 0.9785, 0.8152, 0.511], ["O", "1a", 0.9881, 0.3281, 0.1459]], "relaxed_in": "r²SCAN", "starting_structure": "a calculated one from the Materials Project"}, "ground_state": {"method": "r²SCAN", "program": "dft", "energy_above_hull_meV_per_atom": 38}, "notes_on_the_results": {"notes": ["By their coarse meshes of k-points, the list's energies can be several meV off.", "The polarisation is averaged over about 0.1 eV, and is negative since it favours the minority spin.", "The magnetic order is undecided, since a rougher run with opposed spins, which are slight within the atomic spheres, ended near or below parallel spins and wasn't followed up. The values are for the lowest of the other states.", "No state is clearly lower than this one, of those found from ten collinear starts. The list's distances and energies, per magnetic atom, are from rougher runs with fewer k-points, on the structure relaxed from parallel spins. With the two compared states relaxed and with the full k-points, the best other state lies 4.7 meV per magnetic atom higher. One rougher run, whose opposed spins are slight within the atomic spheres, ended 3.4 meV per magnetic atom above parallel spins, and isn't counted among the other states. So parallel spins may lead by less or not at all. The atoms that count as magnetic here are 31% of the O.", "The ground state's Fermi level lies about 0.1 eV below a gap of about 4.7 eV, with 1 hole between them for every 28 atoms. A functional without exact exchange, or a high symmetry, can spread out a carrier that the real crystal traps. The majority spin has a gap of 4.84 eV, with the Fermi level within 0.05 eV of its lower edge."]}}